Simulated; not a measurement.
{"formula": "ScPd6Zn5", "space_group": "Cmmm", "property": "plasma frequency and Fermi velocity", "method": {"name": "r²SCAN", "program": "The DFT code and BoltzTraP2 26.3.1", "known_error": "In our tests on 28 metals, its plasma frequencies missed the measured ones by 13% in the median and were mostly too high, most of all in the magnets Fe and FeSn, at 1.7 and 2.6 times the measured."}, "notes": ["BoltzTraP2 interpolated the bands from 551 irreducible k-points. The sums over the Fermi surface are at 300 K, without spin–orbit coupling. The plasma frequency is Drude's, unscreened. All electrons are taken to have one mean free path λ, which isn't calculated. Correlations that make electrons heavier are left out."], "values": {"plasma_frequency_eV": 5.1, "rms_fermi_velocity_1e5_m_per_s": 7.16, "resistivity_times_mean_free_path_1e-16_ohm_m2": 14.4, "lowest_plasma_frequency_eV": 4.02, "highest_plasma_frequency_eV": 6.55, "resistivity_times_mean_free_path_along_best_axis_1e-16_ohm_m2": 9.31, "resistivity_times_mean_free_path_along_worst_axis_1e-16_ohm_m2": 21.9}, "structure": {"cell": {"a": 4.081, "b": 12.284, "c": 6.936}, "sites": [["Sc", "2a", 0, 0, 0], ["Pd", "4l", 0, 0.5, 0.2569], ["Pd", "8n", 0, 0.1687, 0.2573], ["Zn", "2d", 0, 0, 0.5], ["Zn", "4i", 0, 0.3287, 0], ["Zn", "4j", 0, 0.3359, 0.5]], "relaxed_in": "r²SCAN", "starting_structure": "a calculated one from the Alexandria database"}, "ground_state": {"method": "r²SCAN", "program": "dft", "energy_above_hull_meV_per_atom": 6, "magnetic_order": "none"}, "notes_on_the_results": {"notes": ["The plasma frequency is 6.55 eV along c, 4.37 along a and 4.02 along b, with a root mean square of 5.10. On their own k-mesh, these sums have 0.28 states per eV and atom at the Fermi level.", "The resistivity times λ is 9.31 × 10⁻¹⁶ Ω m² along c, 18.2 along a and 21.9 along b, with a harmonic mean of 14.4."]}, "run_times": {"this_property": ["r²SCAN single point with band energies, 5 runs (12 atoms, 240 k-points): from 9 s (bands at 88 k-points) to 24 s (bands at 320 k-points) on 16 vCPUs (AMD EPYC), summing to 85 s.", "BoltzTraP2, band interpolation and Boltzmann transport, 3 runs (12 atoms, 6 bands): from 7 s (204 irreducible k-points) to 10 s (551 irreducible k-points) on 4 vCPUs (AMD EPYC), summing to 25 s.", "Together these used 24 vCPU-minutes."]}}